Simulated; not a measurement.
{"material": "amorphous SiO₂/largely crystalline HfO₂ with an oxide layer of 75% Pr and 25% Ba", "family": "dipole layers between amorphous silica and largely crystalline hafnia", "design": {"dopant": "Ba", "codopant": "Pr", "share": 75}, "added_cations_1e14_per_cm2": {"Ba": 1.81, "Pr": 5.44}, "method": "Learned potentials made this structure. NEP89 quenched the two films, and PET-MAD relaxed them, and then, with every mass set to 25 u, melted the middle of the stack at 5000 K, held it at 3200 K for 4.5 ps, cooled it to 1400 K in 9 ps and then to 100 K, and relaxed it. r²SCAN in our DFT code at 500 eV (PAW, Γ point, dipole correction) then relaxed it for up to 12 steps, towards 0.12 eV/Å. Atoms tagged 0 stayed where the potentials put them, and those tagged 2 moved as one body. The undoped stacks' and crystalline oxides' values were calculated beforehand in our DFT code, with the same PAW files. A threshold shift is the vacuum step of a blank, which is the same stack with a layer of HfO₂, less this stack's. The learned potential is poor for open 4f shells, so it melted La in place of Pr, and only the DFT relaxation tells the two apart. There Pr is trivalent, with its 4f electrons held in the core, so their levels are left out of the gap.", "check_against_measurements": "This method missed its check: for six elements, differences between mean shifts were 0.32 V off, where 0.25 was allowed and predicting no change gives 0.44. That supports a large change's direction, and not its size. The other quantities are unchecked. No measured shift was compared for Ba. No measured shift was compared for Pr.", "limits": "There is no silicon channel, gate metal or fixed charge, and the layer was put at the interface by hand. The potentials have no explicit long-range electrostatics. PET-MAD's energies favour large dipoles more than r²SCAN's do, so it probably exaggerates differences between layers. The slab's free faces can set its gap. The melt's height is fixed by an assumed volume for each oxide, which the added thickness mostly repeats.", "note": "This is one small glass. Its step scatters from glass to glass by 0.6 to 1.2 V, depending on the layer, so only the mean of many is a prediction. A state's shares are as our DFT code divides it among the atoms, and another division would give other shares.", "caution": "Some of these results are doubtful; see the notes after them.", "zero_of_the_shifts": "The blank only adds HfO₂ to HfO₂, which should shift nothing, yet its vacuum step lies 0.26 ± 0.05 V from that of the stack with no layer, for an unknown cause. So the zero of these shifts is unsure by about that much, and those from the blank were mostly more negative than the measured ones.", "threshold_shift_of_all_cells_V": {"mean": -0.905, "standard_error": 0.081, "cells": 128, "mean_from_the_stack_with_no_layer": -0.641}, "r2SCAN": {"vacuum_step_hafnia_less_silica_eV": -0.824, "slab_gap_eV": 4.154, "highest_filled_state_shares": {"O": 0.95, "Si": 0.02, "Hf": 0.01, "Pr": 0.02, "Ba": 0.0}, "lowest_empty_state_shares": {"O": 0.43, "Si": 0.0, "Hf": 0.56, "Pr": 0.01, "Ba": 0.0}, "threshold_shift_V": -0.06, "largest_force_left_eV_per_angstrom": 0.423, "dopants": {"Ba": {"effective_coordination_number": 6.84, "oxygen_bond_angstrom": 2.782, "share_of_its_oxygens_on_Si": 0.71, "share_of_its_oxygens_on_Hf": 0.36}, "Pr": {"effective_coordination_number": 5.74, "oxygen_bond_angstrom": 2.451, "share_of_its_oxygens_on_Si": 0.33, "share_of_its_oxygens_on_Hf": 0.67}}, "Si_O_Si_bridges": 43, "oxygens_on_one_Si": 10, "O_O_bonds": 0}, "structure_from_the_learned_potentials": {"cell_angstrom": [10.5, 10.5, 29.0], "elements": "O Si O O O O Si O O O Si O O Si O O Si Si Si O O Si O O O Si Si O Si O O O Si O O Si Si O O Si O Si O Si O O O O Si Si O O Si O O Si O O Si O O O O O O O Si O O O Si O O O Hf O O O O O Hf O O Hf O O Hf O O O Hf O O O Hf O O O Hf O Hf O O O O O O O O O O O Hf O O Hf Hf Hf O O Hf O O Hf Hf Hf Hf Hf Hf Hf O O O Hf Hf Hf O O O O O O Hf O Pr Pr Pr O O Pr O Pr O Ba O O Pr Ba O O O O O", "tags": "0100100010110011011101001011001101001001100010000001001000010111011011111122122211121122122121122121112221121222221121222221212221111111211112121111111111111111111", "positions_angstrom": [[7.891, 5.193, 6.24], [9.219, 1.989, 10.508], [6.822, 0.282, 7.97], [1.609, 0.13, 7.921], [1.999, 1.559, 10.191], [0.536, 1.276, 5.799], [8.693, 3.921, 6.904], [8.406, 7.182, 7.942], [6.13, 9.308, 12.481], [0.491, 7.145, 7.834], [8.762, 4.781, 9.947], [7.801, 1.833, 9.769], [2.058, 3.404, 5.29], [9.74, 7.282, 8.88], [9.708, 6.081, 9.989], [7.124, 8.863, 9.817], [4.563, 2.6, 8.179], [2.135, 6.565, 10.947], [2.683, 4.525, 13.169], [7.337, 5.241, 10.482], [5.439, 8.671, 7.674], [10.4, 8.694, 11.433], [3.94, 5.146, 5.152], [1.858, 6.798, 5.561], [2.734, 5.949, 12.333], [4.308, 0.776, 5.85], [5.788, 5.57, 10.879], [0.861, 7.311, 11.556], [6.03, 9.64, 8.824], [7.02, 7.79, 5.767], [6.249, 1.427, 13.515], [3.895, 1.182, 12.124], [7.302, 1.797, 8.236], [9.991, 8.601, 9.81], [4.41, 7.724, 5.406], [0.564, 7.515, 6.238], [5.993, 8.75, 11.014], [9.622, 7.086, 5.61], [4.414, 2.258, 5.102], [3.28, 2.187, 10.993], [0.803, 9.911, 11.947], [1.221, 1.483, 8.723], [6.127, 2.892, 8.277], [3.434, 6.524, 5.888], [5.419, 4.65, 12.11], [3.928, 3.719, 7.224], [5.436, 10.142, 5.493], [4.317, 1.161, 7.442], [8.194, 6.815, 6.361], [3.628, 3.622, 5.636], [8.135, 2.38, 6.952], [1.297, 4.172, 13.934], [0.884, 2.815, 6.22], [3.536, 6.479, 7.498], [10.201, 1.551, 9.269], [1.424, 10.497, 6.299], [8.848, 4.271, 8.465], [2.868, 0.084, 5.562], [5.616, 8.594, 6.057], [9.411, 3.619, 10.889], [0.703, 9.109, 5.98], [5.661, 7.163, 11.275], [2.734, 3.373, 11.976], [4.972, 9.745, 10.066], [10.112, 3.799, 6.131], [4.176, 2.639, 9.746], [3.504, 6.184, 9.068], [1.507, 2.741, 7.736], [4.874, 5.45, 9.52], [9.294, 1.24, 11.898], [4.675, 1.098, 13.611], [2.168, 5.415, 9.742], [7.404, 8.891, 15.754], [4.966, 3.344, 17.979], [10.091, 0.601, 22.369], [8.344, 9.985, 22.082], [3.73, 4.816, 14.388], [6.592, 9.663, 23.894], [8.342, 7.261, 21.89], [8.339, 2.011, 21.883], [10.442, 1.047, 16.56], [8.515, 4.331, 18.451], [8.738, 1.562, 17.887], [4.84, 8.515, 23.471], [9.327, 8.461, 19.316], [4.562, 0.299, 17.537], [1.34, 8.517, 23.475], [1.34, 4.738, 22.085], [3.259, 0.801, 20.249], [4.84, 9.986, 22.079], [8.34, 3.262, 23.469], [6.06, 0.801, 19.935], [8.341, 4.736, 22.082], [4.108, 2.155, 14.739], [6.404, 4.759, 18.304], [3.092, 1.97, 23.838], [3.095, 7.221, 23.847], [6.987, 4.746, 16.382], [6.591, 5.85, 22.373], [3.265, 8.46, 19.292], [7.558, 6.926, 15.919], [3.101, 5.835, 20.301], [4.838, 4.738, 22.083], [6.587, 7.222, 23.842], [6.59, 1.97, 23.836], [9.736, 0.824, 14.706], [0.122, 3.274, 19.633], [4.837, 7.262, 21.887], [2.719, 3.203, 19.507], [4.838, 2.011, 21.882], [10.087, 1.969, 23.841], [1.34, 9.987, 22.082], [3.09, 0.601, 22.367], [1.337, 7.264, 21.892], [9.956, 9.645, 16.991], [8.693, 2.584, 19.621], [8.342, 8.514, 23.473], [1.461, 4.881, 19.569], [3.089, 9.663, 23.895], [1.337, 2.014, 21.885], [4.839, 3.262, 23.468], [10.092, 9.661, 23.898], [10.088, 7.219, 23.851], [4.556, 9.989, 19.302], [10.09, 5.852, 22.376], [9.072, 4.242, 16.34], [1.339, 3.264, 23.471], [6.592, 0.599, 22.367], [3.089, 5.852, 22.375], [8.493, 6.782, 19.748], [9.383, 6.128, 15.722], [1.485, 0.603, 18.026], [2.489, 8.891, 16.284], [1.355, 1.628, 19.746], [4.679, 7.011, 19.668], [4.856, 2.487, 19.761], [6.59, 4.41, 23.896], [6.55, 5.997, 20.212], [10.007, 0.899, 20.258], [6.68, 3.332, 19.909], [0.221, 3.14, 16.627], [10.09, 4.41, 23.898], [3.251, 0.129, 16.029], [3.088, 4.41, 23.898], [0.812, 1.358, 13.132], [2.498, 3.782, 16.239], [6.138, 3.888, 14.219], [4.196, 10.173, 14.296], [4.92, 6.09, 17.994], [7.88, 9.707, 18.045], [6.667, 6.347, 14.276], [1.102, 8.461, 18.042], [8.525, 3.698, 14.546], [9.546, 5.73, 13.092], [9.158, 8.406, 12.428], [1.596, 5.472, 17.746], [7.97, 10.198, 13.615], [4.489, 7.566, 13.822], [7.609, 6.856, 17.94], [1.724, 1.291, 15.468], [10.212, 5.889, 20.218], [3.21, 7.478, 10.097], [5.976, 8.615, 19.363]]}, "structure_after_r2SCAN": {"cell_angstrom": [10.5, 10.5, 29.0], "elements": "O Si O O O O Si O O O Si O O Si O O Si Si Si O O Si O O O Si Si O Si O O O Si O O Si Si O O Si O Si O Si O O O O Si Si O O Si O O Si O O Si O O O O O O O Si O O O Si O O O Hf O O O O O Hf O O Hf O O Hf O O O Hf O O O Hf O O O Hf O Hf O O O O O O O O O O O Hf O O Hf Hf Hf O O Hf O O Hf Hf Hf Hf Hf Hf Hf O O O Hf Hf Hf O O O O O O Hf O Pr Pr Pr O O Pr O Pr O Ba O O Pr Ba O O O O O", "tags": "0100100010110011011101001011001101001001100010000001001000010111011011111122122211121122122121122121112221121222221121222221212221111111211112121111111111111111111", "positions_angstrom": [[7.891, 5.193, 6.24], [9.224, 1.96, 10.468], [6.822, 0.282, 7.97], [1.609, 0.13, 7.921], [1.977, 1.568, 10.189], [0.536, 1.276, 5.799], [8.693, 3.921, 6.904], [8.406, 7.182, 7.942], [6.063, 9.229, 12.458], [0.491, 7.145, 7.834], [8.804, 4.759, 9.951], [7.787, 1.86, 9.767], [2.058, 3.404, 5.29], [9.74, 7.282, 8.88], [9.737, 6.071, 9.981], [7.113, 8.857, 9.818], [4.563, 2.6, 8.179], [2.206, 6.557, 10.898], [2.803, 4.482, 13.115], [7.39, 5.193, 10.529], [5.439, 8.671, 7.674], [10.472, 8.727, 11.361], [3.94, 5.146, 5.152], [1.858, 6.798, 5.561], [2.695, 5.923, 12.315], [4.308, 0.776, 5.85], [5.816, 5.528, 10.795], [0.941, 7.357, 11.418], [6.03, 9.64, 8.824], [7.02, 7.79, 5.767], [6.276, 1.343, 13.39], [3.872, 1.091, 12.088], [7.302, 1.797, 8.236], [9.972, 8.625, 9.768], [4.41, 7.724, 5.406], [0.564, 7.515, 6.238], [5.95, 8.696, 10.984], [9.622, 7.086, 5.61], [4.414, 2.258, 5.102], [3.298, 2.132, 10.976], [0.902, 9.928, 11.832], [1.221, 1.483, 8.723], [6.127, 2.892, 8.277], [3.434, 6.524, 5.888], [5.31, 4.541, 11.915], [3.928, 3.719, 7.224], [5.436, 10.142, 5.493], [4.317, 1.161, 7.442], [8.194, 6.815, 6.361], [3.628, 3.622, 5.636], [8.135, 2.38, 6.952], [1.447, 4.063, 13.91], [0.884, 2.815, 6.22], [3.536, 6.479, 7.498], [10.184, 1.53, 9.215], [1.424, 10.497, 6.299], [8.848, 4.271, 8.465], [2.868, 0.084, 5.562], [5.616, 8.594, 6.057], [9.483, 3.58, 10.854], [0.703, 9.109, 5.98], [5.675, 7.1, 11.223], [2.771, 3.342, 11.918], [4.951, 9.72, 10.047], [10.112, 3.799, 6.131], [4.185, 2.592, 9.734], [3.572, 6.148, 9.044], [1.507, 2.741, 7.736], [4.979, 5.433, 9.387], [9.282, 1.159, 11.821], [4.687, 1.073, 13.568], [2.244, 5.383, 9.72], [7.453, 8.761, 15.555], [4.827, 2.963, 17.335], [10.0, 0.231, 21.881], [8.252, 9.615, 21.594], [3.865, 4.854, 14.291], [6.5, 9.293, 23.406], [8.251, 6.892, 21.402], [8.248, 1.642, 21.395], [10.462, 0.796, 16.284], [8.476, 4.193, 18.23], [8.677, 1.316, 17.474], [4.749, 8.146, 22.983], [9.297, 7.859, 18.756], [4.538, 0.164, 17.638], [1.248, 8.147, 22.987], [1.248, 4.369, 21.597], [3.143, 0.43, 19.842], [4.749, 9.616, 21.592], [8.249, 2.893, 22.981], [6.219, 0.296, 19.701], [8.25, 4.367, 21.595], [4.178, 2.318, 14.475], [6.312, 4.358, 17.785], [3.0, 1.6, 23.35], [3.004, 6.852, 23.359], [7.142, 4.294, 15.998], [6.499, 5.48, 21.886], [3.263, 8.09, 18.9], [7.693, 6.804, 15.61], [3.02, 5.416, 19.828], [4.747, 4.368, 21.596], [6.496, 6.852, 23.354], [6.498, 1.601, 23.349], [9.738, 0.737, 14.488], [0.032, 2.912, 19.304], [4.745, 6.893, 21.399], [2.609, 2.821, 18.804], [4.747, 1.642, 21.395], [9.996, 1.599, 23.354], [1.249, 9.617, 21.594], [2.999, 0.231, 21.88], [1.246, 6.895, 21.404], [9.995, 9.392, 16.685], [8.603, 2.266, 19.23], [8.251, 8.145, 22.985], [1.339, 4.52, 19.147], [2.998, 9.293, 23.407], [1.246, 1.644, 21.397], [4.748, 2.893, 22.981], [10.001, 9.292, 23.41], [9.996, 6.85, 23.363], [4.632, 9.501, 19.299], [9.999, 5.483, 21.889], [9.216, 4.035, 16.0], [1.247, 2.895, 22.983], [6.501, 0.23, 21.879], [2.998, 5.483, 21.888], [8.378, 6.22, 19.234], [9.527, 5.991, 15.565], [1.591, 0.223, 17.624], [2.61, 8.534, 15.985], [1.286, 1.275, 19.309], [4.589, 6.538, 19.148], [4.739, 1.911, 18.998], [6.498, 4.041, 23.408], [6.403, 5.514, 19.73], [9.912, 0.484, 19.732], [6.537, 2.816, 19.213], [0.304, 2.882, 16.454], [9.998, 4.04, 23.411], [3.153, -0.155, 16.085], [2.997, 4.041, 23.41], [0.849, 1.393, 12.996], [2.732, 3.609, 16.065], [6.228, 3.764, 13.898], [4.278, 10.218, 14.39], [4.715, 5.585, 17.479], [7.953, 9.466, 17.853], [6.717, 6.198, 14.075], [1.05, 7.937, 17.661], [8.816, 3.642, 14.156], [9.853, 5.689, 12.954], [9.257, 8.402, 12.379], [1.442, 5.401, 17.437], [7.982, 10.123, 13.456], [4.485, 7.536, 13.87], [7.316, 6.422, 17.499], [1.8, 1.012, 15.187], [10.166, 5.515, 19.806], [3.309, 7.442, 10.069], [5.974, 8.131, 18.973]]}, "notes_on_the_results": {"known_limit": "Where our DFT code holds a lanthanide's 4f shell in the core, it uses pslibrary's PAW files with an added f projector. That projector was set by agreement with VASP, so a repeat in VASP isn't wholly independent. "}, "run_times": ["melt and quench of 2 cells with the learned potential PET-MAD, 64 runs (163 atoms): 4,009 to 5,451 s each on 4 vCPUs (AMD EPYC).", "r²SCAN relaxation in our DFT code, 128 runs (163 atoms): 138 to 1,197 s each on 16 vCPUs (AMD EPYC, Intel Xeon).", "HSE06 single point in our DFT code, 4 runs (163 atoms): 580 to 788 s each on 16 vCPUs (AMD EPYC)."]}